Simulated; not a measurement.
{"formula": "CoPd4Pt4", "space_group": "I4/mmm", "property": "orbital make-up of the electronic states", "method": {"name": "r²SCAN, with Löwdin's projections of the states", "program": "our DFT code", "known_error": "In our tests on 61 crystals, our DFT code and VASP agreed within 0.05 eV on a centre and 1 point on a share nine times in ten, but another choice of orbitals often changes a share by 10 to 60% of itself, and typically moves a centre by 0.1 eV, or by 0.3 for an early metal's d and 0.7 for a metal's p."}, "notes": ["Our DFT code projects the states on free atoms' orbitals, made orthogonal by Löwdin's method, and our own script averages over energy, so counts and shares are approximate.", "A shell's centre is the mean energy of the middle 80% of its filled states, over all its element's atoms, and its marks are the means around their 10% and 90% points. Its count includes its share of the bonds, so a formally empty shell has one too.", "Energies are from the Fermi level, and states are counted down to −12 eV. A shell may have gaps between its marks, so its centre is a mean and needn't be a level. Weight in a distant band can pull a mark far out, and the centre too.", "Densities of states are of both spins, and are converged to about 5%, except beside narrow peaks and in dips. Those at the Fermi level are averaged over about 0.1 eV, so beside a steep edge they take in its tail.", "The rest of the states lies in shells that aren't named, such as most elements' outer s, or in no orbital, as between the atoms. Most metals' empty p shells aren't projected on, so their neighbours' counts and shares take in part of that weight.", "These states are calculated without spin–orbit coupling, which would split Pt 5d.", "The remaining notes are on the crystal's structure and ground state.", "r²SCAN puts the magnetic metals Cr, Fe and Co too low in energy beside many of their compounds, so one that has been made can seem unstable, most of all where that element is among its competing phases.", "r²SCAN can give a metal moments that are too large, or that the real one lacks, and can choose the wrong order."], "structure": {"cell": {"a": 8.252, "c": 3.911}, "sites": [["Co", "2a", 0, 0, 0], ["Pd", "8i", 0.3291, 0, 0], ["Pt", "8h", 0.337, 0.337, 0]], "relaxed_in": "r²SCAN", "starting_structure": "a calculated one from the Alexandria database"}, "values": {"filled_shells": {"Co 3d": {"electrons_per_atom": 7.5, "centre_eV": -2.78, "lower_mark_eV": -5.1, "upper_mark_eV": -0.7}, "Pd 4d": {"electrons_per_atom": 9.2, "centre_eV": -2.85, "lower_mark_eV": -5.3, "upper_mark_eV": -0.8}, "Pt 5d": {"electrons_per_atom": 9.0, "centre_eV": -3.24, "lower_mark_eV": -5.6, "upper_mark_eV": -0.6}}, "states_at_the_fermi_level_per_eV_per_atom": 0.94, "mean_states_per_eV_per_atom_in_ranges_from_the_fermi_level": {"−1.5 to 0 eV": 1.47, "−0.3 to 0 eV": 1.23, "0 to 0.3 eV": 0.83, "0 to 1.5 eV": 0.61}, "shares_at_the_fermi_level_percent": {"Pt 5d": 46, "Pd 4d": 37, "Co 3d": 9, "the rest": 7}, "states_at_the_fermi_level_per_eV_per_atom_of_its_element": {"Co 3d": 0.78, "Pd 4d": 0.79, "Pt 5d": 0.97}}, "ground_state": {"method": "r²SCAN", "program": "our DFT code", "energy_above_hull_meV_per_atom": 18, "magnetic_order": "ferromagnetic"}, "notes_on_the_results": {"notes": ["Within 1.5 eV of the Fermi level the density of states, per eV and atom and averaged over about 0.1 eV, is highest (1.65) at −1.40 eV. Within 1.5 eV of the Fermi level it is lowest (0.31) at the upper end of that range."]}, "run_times": {"this_property": ["Our DFT code, r²SCAN single point with density of states (9 atoms, 10×10×10 k-mesh, 19×19×19 k-mesh for the density of states, spin-polarised): 99 s on 16 vCPUs (AMD EPYC)."]}}